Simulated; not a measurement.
{"formula": "Sr3MnN3", "space_group": "P6_3/m", "property": "relaxed structure and formation energy", "method": {"name": "r²SCAN", "program": "dft", "known_error": "On magnetic metals in our tests, it missed measured formation enthalpies by 0.08 eV per atom and volumes by 2% on average. Its competing phases and elements may have used any of our builds. Put on one zero, their energies agreed within 0.13 meV per atom in nine of ten, but about one magnetic run in fifty ended in another state."}, "notes": ["A learned potential took the relaxation's first steps, and DFT finished it. No distortion of lower symmetry was looked for, except any that an order of spins or orbitals brings, so the crystal may be unstable against one.", "The hull is built from a list of measured and predicted phases of these elements, in the same method. Most of those were relaxed by a learned potential and then loosely by DFT, which in a few left the potential's cell as it was.", "In our tests the cohesive energies of 22 transition metals missed by 0.4 eV per atom on average, and a compound carries its elements' errors in proportion.", "The states at the Fermi level are averaged over about 0.1 eV.", "The formation energy is relative to fcc Sr (ferromagnetic in r²SCAN, unlike the real metal; the moments lower that metal by about 8 meV per Sr atom), antiferromagnetic δ-Mn (lower in r²SCAN than its usual form) and N₂ molecules.", "r²SCAN can give a metal moments that are too large, or that the real one lacks, and can choose the wrong order."], "caution": "Some of these results are doubtful; see the notes after them.", "structure": {"cell": {"a": 7.633, "c": 5.274}, "sites": [["Sr", "6h", 0.3633, 0.0889, 0.25], ["Mn", "2c", "1/3", "2/3", 0.25], ["N", "6h", 0.1203, 0.6942, 0.25]], "relaxed_in": "r²SCAN", "before_relaxation": {"source": "a calculated one from the Materials Project", "space_group": "P6_3/m", "cell": {"a": 7.671, "c": 5.261}, "sites": [["Sr", "6h", 0.3629, 0.0867, 0.25], ["Mn", "2c", "1/3", "2/3", 0.25], ["N", "6h", 0.1198, 0.6916, 0.25]]}}, "values": {"formation_energy_eV_per_atom": -0.883, "energy_above_hull_meV_per_atom": 0, "cohesive_energy_eV_per_atom": 4.17, "band_gap_eV": 0.0, "states_at_fermi_level_per_eV_per_atom": 0.45, "unenhanced_sommerfeld_coefficient_mJ_per_K2_per_mol_of_atoms": 1.07, "density_g_per_cm3": 4.49, "volume_Å3_per_atom": 19.01, "magnetic_order": "ferromagnetic", "kind_of_order_is_decided_in_this_method": true, "net_moment_μB_per_formula_unit": 2.0, "dimensions_of_bonding": 3, "is_polar": false, "nearest_neighbours_Å": {"Mn–N": 1.74, "Sr–N": 2.63}, "neighbours": {"Sr": "5 N at 2.63 to 2.82 Å", "Mn": "3 N at 1.74 Å [MnN₃ trigonal plane]", "N": "1 Mn at 1.74 Å and 5 Sr at 2.63 to 2.82 Å"}, "shortest_distances_of_other_pairs_Å": {"Sr–Mn": 3.11, "Sr–Sr": 3.64}, "lowest_mixture_of_other_formulas": [{"formula": "Sr8Mn3N9", "space_group": "P2_1/c", "share_of_atoms": 0.476, "formation_energy_eV_per_atom": -0.891, "structure_is_from": "the Materials Project"}, {"formula": "Sr8Mn3N8", "space_group": "C2/m", "share_of_atoms": 0.452, "formation_energy_eV_per_atom": -0.85, "structure_is_from": "the Materials Project"}, {"formula": "Sr2N", "space_group": "R-3m", "share_of_atoms": 0.071, "formation_energy_eV_per_atom": -0.683, "structure_is_from": "the Materials Project"}], "energy_above_that_mixture_meV_per_atom": -26}, "notes_on_the_results": {"notes": ["Through its 5 N, Sr shares edges with 6 Sr and 1 Mn, and corners with 8 Sr (Sr–N–Sr 82 to 172°) and 3 Mn. Through its 3 N, Mn shares edges with 3 Sr, and corners with 9 Sr.", "Learned potentials relaxed some other structures of this formula and put them higher, and DFT didn't calculate them, so one may still be lower. The nearest is in space group Cmcm, and is estimated to lie about 30 meV per atom higher.", "The relaxed crystal is itself among the listed phases, one from the Materials Project, and the Materials Project or the COD lists a sample in its space group.", "Without a U, r²SCAN may turn an insulating nitride with moments into a metal: in our tests HSE06 opened a gap of over 0.3 eV in 12 of 40 such metals."]}, "run_times": {"relaxation_and_ground_state": ["r²SCAN single point, 3 runs (14 atoms): from 9 s (200 k-points, light settings) to 12 s (96 k-points, spin-polarised, light settings) on 4 vCPUs (AMD EPYC), summing to 31 s.", "r²SCAN single point, 15 runs (spin-polarised): from 8 s (14 atoms, 175 k-points, light settings) to 53 s (28 atoms, 240 k-points) on 16 vCPUs (AMD EPYC), summing to 5.1 min.", "r²SCAN relaxation, 9 runs: from 5 s (14 atoms, 175 k-points, 5 steps) to 47 s (28 atoms, 80 k-points, spin-polarised, 7 steps) on 16 vCPUs (AMD EPYC), summing to 3.8 min.", "r²SCAN single point, 5 runs (spin-polarised): from 16 s (28 atoms, 100 k-points, light settings) to 3.5 min (28 atoms, 160 k-points) on 16 vCPUs (AMD EPYC), summing to 8.0 min.", "r²SCAN relaxation (28 atoms, 80 k-points, spin-polarised, 4 steps): 5.1 min on 32 vCPUs (AMD EPYC).", "r²SCAN single point with band energies, 2 runs (14 atoms, 480 k-points, spin-polarised): 21 s (bands at 19 k-points) and 29 s (bands at 124 k-points) on 16 vCPUs (AMD EPYC).", "Together these used 7.5 vCPU-hours."]}}